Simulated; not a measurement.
{"formula": "CoPd2Pt2", "space_group": "I4/mmm", "property": "surface energy and work function", "of": {"face": "(1 0 1)", "termination": "half a plane of Co, with Pd at 0.53 Å beneath it as cut"}, "method": {"name": "r²SCAN on a slab", "program": "dft", "known_error": "In our r²SCAN tests on four faces of Fe and Ni, work functions were 0.25 to 1.0 eV too low, and Fe's mean surface energy matched measurement; other magnets' are untested."}, "notes": ["The slab was started in the crystal's magnetic order, and no other was tried at the face.", "The surface stress is rough: in our test on one face of a metal, it went from 0.8 to 1.9 N/m with the mesh and the thickness.", "The moments are sizes, for each element's outermost atoms, however deep those lie. Each is within a sphere whose radius is about 0.4 of its atom's shortest bond, so a change in that bond at the face changes the value by that alone.", "The cut leaves half of one plane on each side, and a face that ends in a whole plane can have very different values.", "The slab is bare and stoichiometric. A learned potential (PET-OMat) chose its cut and starting positions, from which r²SCAN relaxed it. A reconstruction may have been missed, and no other thickness was tried.", "The values leave out spin–orbit coupling.", "The remaining notes are on the crystal's structure and ground state.", "r²SCAN can give a metal moments that are too large, or that the real one lacks, and can choose the wrong order."], "structure": {"cell": {"a": 2.717, "c": 19.456}, "sites": [["Co", "2a", 0, 0, 0], ["Pd", "4e", 0, 0, 0.1977], ["Pt", "4e", 0, 0, 0.4081]], "relaxed_in": "r²SCAN", "starting_structure": "a calculated one from the Alexandria database", "slab": {"atoms": 40, "thickness_A": 10.8, "surface_cell": {"a": 2.72, "b": 19.64, "gamma": 90.0}}}, "values": {"surface_energy_J_per_m2": 1.92, "work_function_eV": 4.77, "tensile_surface_stress_averaged_over_directions_N_per_m": 2.0, "outer_atoms_move_out_from_slab_middle_A": {"Co": -0.28}, "moment_within_spheres_of_topmost_atoms_μB": {"Co": 2.25, "Pt": 0.4}, "their_moment_within_spheres_in_the_crystal_μB": {"Co": 2.29, "Pt": 0.37}}, "ground_state": {"method": "r²SCAN", "program": "dft", "energy_above_hull_meV_per_atom": 0, "magnetic_order": "ferromagnetic"}, "notes_on_the_results": {"notes": ["The cut breaks 15.0 Co–Pt (2.62 Å), 15.0 Pd–Pd (2.72 to 2.80 Å), 15.0 Pd–Pt (2.82 Å), 7.5 Pt–Pt (2.72 Å) and 3.7 Co–Co (2.72 Å) bonds per nm², for the two new faces together.", "Another cut of this face gives 1.95 J/m², as the mean of its two sides."]}, "run_times": {"this_property": ["The learned potential PET-OMat, first guess at the structure, which DFT may not use (5 atoms): 11 s on 4 vCPUs (AMD EPYC).", "The learned potential PET-OMat, screening and relaxations of candidate slabs, 4 runs (at most 96 atoms): from 22 s (1 face) to 3.8 min (14 faces) on 16 vCPUs (AMD EPYC), summing to 5.3 min.", "r²SCAN relaxation in a fixed cell, 5 runs (spin-polarised, cell with vacuum): from 24 s (10 atoms, 196 k-points, 4 steps) to 7.1 min (50 atoms, 28 k-points, 6 steps) on 16 vCPUs (Intel Xeon), summing to 26 min.", "r²SCAN single point, 9 runs (spin-polarised): from 21 s (10 atoms, 400 k-points, cell with vacuum) to 5.1 min (20 atoms, 120 k-points, cell with vacuum) on 16 vCPUs, summing to 18 min.", "r²SCAN single point (5 atoms, 2,800 k-points, spin-polarised): 3.0 min on 4 vCPUs (Intel Xeon).", "Together these used 13 vCPU-hours.", "These runs were for 5 cuts of its faces together."]}}